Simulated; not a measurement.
{"formula": "TiNi9Al2", "space_group": "P4/mmm", "property": "electric field gradients and quadrupole couplings", "method": {"name": "r²SCAN", "program": "our DFT code", "known_error": "In our tests on 74 crystals, none a known magnet or with a U, 83 quadrupole couplings lay typically 10% from the measured ones, but small ones can be far off, and in four salts with nearly degenerate d orbitals Fe's Mössbauer splittings were mostly 1.6 to 3 times too large."}, "notes": ["The gradients are for atoms at rest. Vzz is the tensor's principal value of largest size. A coupling is the size of eQVzz/h, for the isotope's tabulated quadrupole moment Q (Stone, IAEA, INDC(NDS)-0833, 2021). A site's number counts its element's sites in the structure's order.", "The gradient at Ni1, Ni2, Ni3 and Ni4 is less sure than the known error says. In our repeats of gradients over 0.3 × 10²¹ V/m² that passed our other checks, our DFT code's and VASP's sizes differed by over a quarter at 17 of 48 sites of Ni and 12 of 44 of Ir, against 4% of all others.", "The gradients are those of the magnetic state, whose order, uneven filling of the orbitals or slight distortion can give a site a gradient or an asymmetry that the structure's symmetry forbids. Where it makes a site's atoms differ, the largest is given. An NQR line leaves out the hyperfine field of that order, which would split it."], "caution": "Some of these results are doubtful; see the notes after them.", "values": {"sites": {"Ti": {"Vzz_1e21_V_per_m2": 0.33, "asymmetry": 0.0, "isotope": "49Ti", "quadrupole_coupling_size_MHz": 1.96, "highest_NQR_line_MHz": 0.42}, "Ni1": {"Vzz_1e21_V_per_m2": -4.22, "asymmetry": 0.0, "isotope": "61Ni", "quadrupole_coupling_size_MHz": 16.5, "highest_NQR_line_MHz": 8.26}, "Ni2": {"Vzz_1e21_V_per_m2": -2.05, "asymmetry": 0.09, "isotope": "61Ni", "quadrupole_coupling_size_MHz": 8.05, "highest_NQR_line_MHz": 4.03}, "Ni3": {"Vzz_1e21_V_per_m2": -1.21, "asymmetry": 0.0, "isotope": "61Ni", "quadrupole_coupling_size_MHz": 4.73, "highest_NQR_line_MHz": 2.37}, "Ni4": {"Vzz_1e21_V_per_m2": -2.18, "asymmetry": 0.06, "isotope": "61Ni", "quadrupole_coupling_size_MHz": 8.53, "highest_NQR_line_MHz": 4.27}, "Al": {"Vzz_1e21_V_per_m2": -0.04}}}, "structure": {"cell": {"a": 3.547, "c": 10.573}, "sites": [["Ti", "1a", 0, 0, 0], ["Ni", "1c", 0.5, 0.5, 0], ["Ni", "2e", 0, 0.5, 0.5], ["Ni", "2h", 0.5, 0.5, 0.335], ["Ni", "4i", 0, 0.5, 0.1693], ["Al", "2g", 0, 0, 0.3358]], "relaxed_in": "r²SCAN", "starting_structure": "a calculated one from the Alexandria database"}, "ground_state": {"method": "r²SCAN", "program": "our DFT code", "energy_above_hull_meV_per_atom": 0, "magnetic_order": "ferromagnetic", "kind_of_order_is_decided_in_this_method": false}, "notes_on_the_results": {"notes": ["At Al, a coarser mesh of k-points changes the gradient by 14%.", "By Löwdin's projections, Al's p orbital along the axis of Vzz holds 0.87 electrons, and the two across it 0.85 each on average. These counts move charge from anions to cations, so they compare only between sites with like neighbours, and to about 0.03 electron. In our tests an imbalance of under 0.2 electron followed the gradient poorly.", "At Ti, Ni1, Ni2, Ni3 and Ni4, a coarser mesh of k-points may change the gradient by up to a quarter, or by 0.04 × 10²¹ V/m² where it is small.", "At Al the asymmetry comes out as 0.00, with Vzz along c, and 27Al's coupling and highest NQR line as 0.131 and 0.039 MHz. Only Vzz is given as a value, and it shows only that the gradient is near zero, since in a metal so small a one may be mostly the k-mesh's noise.", "The remaining notes are on the crystal's structure and ground state.", "The magnetic order is undecided, since the lowest states are too close to rank with confidence. DFT often gives a metal weak moments that the real one lacks, so this one's may not be real."]}, "run_times": {"this_property": ["Our DFT code, r²SCAN single point with electric field gradients, 2 runs (12 atoms, spin-polarised): 36 s (726 k-points) and 51 s (1,352 k-points) on 16 vCPUs (AMD EPYC).", "Our DFT code, r²SCAN single point (12 atoms, 784 k-points, spin-polarised): 42 s on 16 vCPUs (AMD EPYC).", "Together these used 34 vCPU-minutes."]}}